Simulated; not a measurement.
{"formula": "Fe2Pd8Au", "space_group": "Immm", "property": "plasma frequency and Fermi velocity", "method": {"name": "r²SCAN", "program": "The DFT code and BoltzTraP2 26.3.1", "known_error": "In our tests on 28 metals, its plasma frequencies missed the measured ones by 13% in the median and were mostly too high, most of all in the magnets Fe and FeSn, at 1.7 and 2.6 times the measured."}, "notes": ["BoltzTraP2 interpolated the bands from 4163 irreducible k-points. The sums over the Fermi surface are at 300 K, without spin–orbit coupling. The plasma frequency is Drude's, unscreened. All electrons are taken to have one mean free path λ, which isn't calculated. Correlations that make electrons heavier are left out.", "These are the figures of the magnetic order that is given, and can change much with that order.", "The remaining notes are on the crystal's structure and ground state.", "r²SCAN puts the magnetic metals Cr, Fe and Co too low in energy beside many of their compounds, so one that has been made can seem unstable, most of all where that element is among its competing phases.", "r²SCAN can give a metal moments that are too large, or that the real one lacks, and can choose the wrong order."], "values": {"plasma_frequency_eV": 3.92, "rms_fermi_velocity_1e5_m_per_s": 4.42, "resistivity_times_mean_free_path_1e-16_ohm_m2": 17.0, "lowest_plasma_frequency_eV": 3.71, "highest_plasma_frequency_eV": 4.28, "resistivity_times_mean_free_path_along_best_axis_1e-16_ohm_m2": 14.4, "resistivity_times_mean_free_path_along_worst_axis_1e-16_ohm_m2": 19.0, "spin_polarisation_of_current_percent": 45}, "structure": {"cell": {"a": 4.058, "b": 6.96, "c": 11.884}, "sites": [["Fe", "4i", 0, 0, 0.1928], ["Pd", "4g", 0, 0.1936, 0], ["Pd", "4j", 0.5, 0, 0.3451], ["Pd", "8l", 0, 0.2824, 0.3403], ["Au", "2c", 0.5, 0.5, 0]], "relaxed_in": "r²SCAN", "starting_structure": "a calculated one from the Alexandria database"}, "ground_state": {"method": "r²SCAN", "program": "dft", "energy_above_hull_meV_per_atom": 67, "magnetic_order": "ferromagnetic"}, "notes_on_the_results": {"notes": ["The plasma frequency is 4.28 eV along a, 3.76 along b and 3.71 along c, with a root mean square of 3.92.", "The resistivity times λ is 14.4 × 10⁻¹⁶ Ω m² along a, 18.4 along c and 19.0 along b, with a harmonic mean of 17.0.", "The mean plasma frequency is 3.35 eV for the majority spin and 2.05 eV for the minority spin, which add in squares. In these sums the two spins have 0.12 and 0.34 states per eV and atom, with root-mean-square velocities of 7.24 and 2.70 × 10⁵ m/s. With one relaxation time, the current's spin polarisation is 45%, in favour of the majority spin.", "The remaining notes are on the crystal's structure and ground state.", "Another structure of this formula, one from Alexandria in space group C2/m, lies 60 meV per atom below the crystal."]}, "run_times": {"this_property": ["r²SCAN single point with band energies, 25 runs (11 atoms, 540 k-points, spin-polarised): from 35 s (bands at 280 k-points) to 2.3 min (bands at 347 k-points) on 16 vCPUs, summing to 28 min.", "BoltzTraP2, band interpolation and Boltzmann transport, 4 runs (11 atoms): from 13 s (14 bands, 93 irreducible k-points) to 25 s (15 bands, 1,513 irreducible k-points) on 4 vCPUs (AMD EPYC), summing to 68 s.", "BoltzTraP2, band interpolation and Boltzmann transport (11 atoms, 15 bands, 4,163 irreducible k-points): 57 s on 32 vCPUs (AMD EPYC).", "Together these used 8.2 vCPU-hours."]}}